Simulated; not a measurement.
{"formula": "Mg5Pd", "space_group": "P-62m", "property": "electric field gradients and quadrupole couplings", "method": {"name": "r²SCAN", "program": "our DFT code", "known_error": "In our tests on 74 crystals, 83 quadrupole couplings of various elements lay typically 10% from the measured ones, and within 25% four times in five, though small ones can be far off."}, "notes": ["The gradients are for atoms at rest. Vzz is the tensor's principal value of largest size. A coupling is the size of eQVzz/h, for the isotope's tabulated quadrupole moment Q (Stone, IAEA, INDC(NDS)-0833, 2021). A site's number counts its element's sites in the structure's order.", "The gradient at Pd is what is left of large parts that cancel. In our repeats of gradients over 0.3 × 10²¹ V/m² that passed our other checks, our DFT code's and VASP's sizes differed by over a quarter at 3 of 36 sites of Pd and 12 of 55 of Pt."], "caution": "Some of these results are doubtful; see the notes after them.", "values": {"sites": {"Mg1": {"Vzz_1e21_V_per_m2": 0.21, "asymmetry": 0.0, "Vzz_axis": "along c", "isotope": "25Mg", "quadrupole_coupling_size_MHz": 1.01, "highest_NQR_line_MHz": 0.304}, "Mg2": {"Vzz_1e21_V_per_m2": -0.38, "asymmetry": 0.63, "Vzz_axis": "along c", "isotope": "25Mg", "quadrupole_coupling_size_MHz": 1.81, "highest_NQR_line_MHz": 0.509}, "Pd": {"Vzz_1e21_V_per_m2": 0.09, "asymmetry": 0.0, "isotope": "105Pd", "quadrupole_coupling_size_MHz": 1.5, "highest_NQR_line_MHz": 0.449}}}, "structure": {"cell": {"a": 5.287, "c": 4.817}, "sites": [["Mg", "2c", "1/3", "2/3", 0], ["Mg", "3g", 0.3139, 0, 0.5], ["Pd", "1a", 0, 0, 0]], "relaxed_in": "r²SCAN", "starting_structure": "a calculated one from the Materials Project"}, "ground_state": {"method": "r²SCAN", "program": "our DFT code", "energy_above_hull_meV_per_atom": 61, "magnetic_order": "none"}, "notes_on_the_results": {"notes": ["At Pd, a coarser mesh of k-points may change the gradient by up to a quarter, or by 0.04 × 10²¹ V/m² where it is small.", "The remaining notes are on the crystal's structure and ground state.", "Another structure of this formula, one from Alexandria in space group P4/mmm, lies 23 meV per atom below the crystal."]}, "run_times": {"this_property": ["Our DFT code, r²SCAN single point with electric field gradients (6 atoms, 4,352 k-points): 15 s on 16 vCPUs (Intel Xeon).", "Our DFT code, r²SCAN single point with electric field gradients (6 atoms, 1,872 k-points): 23 s on 4 vCPUs (Intel Xeon).", "Together these used 5.5 vCPU-minutes."]}}